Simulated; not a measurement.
{"formula": "Mn5Ga3Ge2", "space_group": "Cmcm", "property": "relaxed structure and formation energy", "method": {"name": "r²SCAN", "program": "dft", "known_error": "On magnetic metals in our tests, it missed measured formation enthalpies by 0.08 eV per atom and volumes by 2% on average. Its competing phases and elements may have used any of our builds. Put on one zero, their energies agreed within 0.13 meV per atom in nine of ten, but about one magnetic run in fifty ended in another state."}, "notes": ["A learned potential took the relaxation's first steps, and DFT finished it. No distortion of lower symmetry was looked for, except any that an order of spins or orbitals brings, so the crystal may be unstable against one.", "The hull is built from a list of measured and predicted phases of these elements, in the same method. Most of those were relaxed by a learned potential and then loosely by DFT, which in a few left the potential's cell as it was.", "In our tests the cohesive energies of 22 transition metals missed by 0.4 eV per atom on average, and a compound carries its elements' errors in proportion.", "The states at the Fermi level are averaged over about 0.1 eV.", "A label such as Mn1 counts that element's sites, in the structure's order.", "Our list of phases has no other structure of this formula, so none was compared.", "r²SCAN can give a metal moments that are too large, or that the real one lacks, and can choose the wrong order.", "r²SCAN's large moments on Mn made several metals' volumes over 5% too large in our tests."], "caution": "Some of these results are doubtful; see the notes after them.", "values": {"formation_energy_eV_per_atom": -0.117, "energy_above_hull_meV_per_atom": 86, "cohesive_energy_eV_per_atom": 3.36, "band_gap_eV": 0.0, "states_at_fermi_level_per_eV_per_atom": 0.63, "unenhanced_sommerfeld_coefficient_mJ_per_K2_per_mol_of_atoms": 1.48, "density_g_per_cm3": 6.84, "volume_Å3_per_atom": 15.28, "magnetic_order": "antiferromagnetic", "kind_of_order_is_decided_in_this_method": false, "net_moment_μB_per_formula_unit": 0.0, "dimensions_of_bonding": 3, "is_polar": false, "nearest_neighbours_Å": {"Mn–Ge": 2.54, "Mn–Ga": 2.55}, "neighbours": {"Mn1": "4 Ge (2 at 2.60 and 2 at 2.66 Å), 4 Mn (2 at 2.68 and 2 at 2.69 Å) and 2 Ga at 2.69 Å", "Mn2": "3 Ge (2 at 2.54 and 1 at 2.79 Å), 4 Ga (2 at 2.55 and 2 at 2.74 Å) and 4 Mn (2 at 2.69 and 2 at 2.71 Å)", "Mn3": "4 Ga (2 at 2.56, 1 at 2.60 and 1 at 2.76 Å), 3 Ge (2 at 2.59 and 1 at 2.79 Å) and 5 Mn at 2.68 to 3.04 Å [distorted anticuboctahedron]", "Ga1": "6 Mn (2 at 2.55 and 4 at 2.56 Å), 2 Ge at 2.95 Å and 4 Ga at 3.02 Å", "Ga2": "6 Mn at 2.55 to 2.76 Å, 4 Ga (2 at 2.89 and 2 at 3.02 Å) and 1 Ge at 3.17 Å", "Ge1 and Ge2": "8 Mn at 2.54 to 2.79 Å and 2 Ga at 2.95 to 3.17 Å"}, "shortest_distances_of_other_pairs_Å": {"Ge–Ge": 3.28}, "lowest_mixture_of_other_formulas": [{"formula": "MnGa", "space_group": "P4/mmm", "share_of_atoms": 0.6, "formation_energy_eV_per_atom": -0.236, "structure_is_from": "the Materials Project"}, {"formula": "Mn5Ge3", "space_group": "P6_3/mcm", "share_of_atoms": 0.32, "formation_energy_eV_per_atom": -0.193, "structure_is_from": "the Materials Project"}, {"formula": "Ge", "share_of_atoms": 0.08}], "energy_above_that_mixture_meV_per_atom": 86}, "structure": {"cell": {"a": 4.117, "b": 12.739, "c": 11.651}, "sites": [["Mn", "4c", 0, 0.3408, 0.25], ["Mn", "8f", 0, 0.1576, 0.1346], ["Mn", "8f", 0, 0.4805, 0.6287], ["Ga", "4a", 0, 0, 0], ["Ga", "8f", 0, 0.3274, 0.0193], ["Ge", "4c", 0, 0.7086, 0.25], ["Ge", "4c", 0, 0.9658, 0.25]], "relaxed_in": "r²SCAN", "before_relaxation": {"source": "a calculated one from the Open Quantum Materials Database", "space_group": "Cmcm", "cell": {"a": 4.068, "b": 12.323, "c": 11.31}, "sites": [["Mn", "4c", 0, 0.3389, 0.25], ["Mn", "8f", 0, 0.1559, 0.14], ["Mn", "8f", 0, 0.4793, 0.6308], ["Ga", "4a", 0, 0, 0], ["Ga", "8f", 0, 0.3283, 0.0223], ["Ge", "4c", 0, 0.7137, 0.25], ["Ge", "4c", 0, 0.9619, 0.25]]}}, "notes_on_the_results": {"notes": ["The formation energy is relative to antiferromagnetic δ-Mn (lower in r²SCAN than its usual form), α-Ga and diamond Ge.", "The relaxed crystal is itself among the listed phases, one built by analogy with a form of Ni₅Ga₃Ge₂.", "The magnetic order is undecided, since the lowest states are too close to rank with confidence."]}, "run_times": {"relaxation_and_ground_state": ["The learned potential PET-OMat, first guess at the structure, which DFT may not use (20 atoms): 10 s on 4 vCPUs (Intel Xeon).", "r²SCAN single point, 15 runs (20 atoms, spin-polarised): from 36 s (40 k-points) to 5.0 min (108 k-points, light settings) on 4 vCPUs, summing to 22 min.", "r²SCAN single point, 67 runs (spin-polarised): from 9 s (20 atoms, 108 k-points, light settings) to 47 s (20 atoms, 288 k-points) on 16 vCPUs, summing to 32 min.", "r²SCAN single point, 2 runs (20 atoms, 108 k-points, spin-polarised, light settings): 3 to 4 s each on one H100 GPU.", "r²SCAN relaxation (20 atoms, 162 k-points, spin-polarised, 9 steps): 6 s on one H100 GPU.", "r²SCAN relaxation, 2 runs (spin-polarised): 63 s (20 atoms, 162 k-points, 8 steps) and 83 s (40 atoms, 84 k-points, 5 steps) on 16 vCPUs (AMD EPYC).", "r²SCAN relaxation (20 atoms, 162 k-points, spin-polarised, 7 steps): 5.4 min on 4 vCPUs (Intel Xeon).", "r²SCAN single point with band energies (40 atoms, 144 k-points, bands at 94 k-points, spin-polarised): 2.4 min on 16 vCPUs (AMD EPYC).", "Together these used 12 vCPU-hours and 13 s of an H100."]}}